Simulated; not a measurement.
{"formula": "TlScGeCl6", "space_group": "P312", "property": "electric field gradients and quadrupole couplings", "method": {"name": "r²SCAN+rVV10", "program": "dft", "known_error": "In our tests on 74 crystals, 83 quadrupole couplings of various elements lay typically 10% from the measured ones, and within 25% four times in five, though small ones can be far off."}, "notes": ["The gradients are for atoms at rest. Vzz is the tensor's principal value of largest size. A coupling is the size of eQVzz/h, for the isotope's tabulated quadrupole moment Q (Stone, IAEA, INDC(NDS)-0833, 2021).", "Spin–orbit coupling is left out, which can move the gradients at and beside Tl. In our tests it moved some heavy elements' by next to nothing, and Bi's in Bi₂Se₃ by over half.", "We haven't compared a gradient at Tl with measurement, so the known error doesn't cover it.", "The remaining notes are on the crystal's structure and ground state.", "The gap of a halide in r²SCAN+rVV10 is typically 25 to 35% too narrow, by our tests."], "structure": {"cell": {"a": 6.732, "c": 6.656}, "sites": [["Tl", "1a", 0, 0, 0], ["Sc", "1d", "1/3", "2/3", 0.5], ["Ge", "1f", "2/3", "1/3", 0.5], ["Cl", "6l", 0.0172, 0.3829, 0.2816]], "relaxed_in": "r²SCAN+rVV10", "starting_structure": "a calculated one from the Alexandria database"}, "values": {"sites": {"Tl": {"Vzz_1e21_V_per_m2": -2.03, "asymmetry": 0.0}, "Sc": {"Vzz_1e21_V_per_m2": -0.21, "asymmetry": 0.0, "isotope": "45Sc", "quadrupole_coupling_size_MHz": 1.14, "highest_NQR_line_MHz": 0.245}, "Ge": {"Vzz_1e21_V_per_m2": 0.3, "asymmetry": 0.0, "isotope": "73Ge", "quadrupole_coupling_size_MHz": 1.43, "highest_NQR_line_MHz": 0.238}, "Cl": {"Vzz_1e21_V_per_m2": -6.42, "asymmetry": 0.38, "Vzz_axis": "at 86° to its shortest bond (to Sc)", "isotope": "35Cl", "quadrupole_coupling_size_MHz": 12.7, "highest_NQR_line_MHz": 6.5}}}, "ground_state": {"method": "r²SCAN+rVV10", "program": "dft", "energy_above_hull_meV_per_atom": 41, "magnetic_order": "none"}, "notes_on_the_results": {"notes": ["By Löwdin's projections, Cl's p orbital along the axis of Vzz holds 1.90 electrons, and the two across it 1.76 each on average. These counts move charge from anions to cations, so they compare only between sites with like neighbours, and to about 0.03 electron. In our tests an imbalance of under 0.2 electron followed the gradient poorly."]}, "run_times": {"this_property": ["r²SCAN+rVV10 single point with electric field gradients (9 atoms, 150 k-points): 23 s on 4 vCPUs (Intel Xeon).", "r²SCAN+rVV10 single point (9 atoms, 150 k-points): 21 s on 4 vCPUs (Intel Xeon).", "Together these used 2.9 vCPU-minutes."]}}